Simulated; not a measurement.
{"formula": "Mn3Pd3Pt2", "space_group": "Cmmm", "property": "magnetic ground state among collinear orders", "method": {"name": "r²SCAN", "program": "dft", "known_error": "On metals of V to Ni other than oxides and halides in our tests, it told rightly whether a magnet has a net moment or is an antiferromagnet in 82 of 96, made strong magnets' net moments 14% too large on average, and gave moments to 13 of 22 that have no magnetic order. Its competing phases and elements may have used any of our builds. Put on one zero, their energies agreed within 0.13 meV per atom in nine of ten, but about one magnetic run in fifty ended in another state."}, "notes": ["The moments are spins alone, and a site's is that within a sphere whose radius is about 0.4 of its atom's shortest bond.", "A label such as Mn1 counts that element's sites, in the structure's order.", "The values with spin–orbit coupling rest on a further run, with no atom moved and the spins started along c. All the others leave it out.", "Moments that are too large can reverse the polarisation's sign, as they do in iron.", "In our tests r²SCAN made most magnetic metals' net moments too large, a few by over half. A weak moment can be several times too large, and even a large one may not be real.", "r²SCAN's large moments on Mn made several metals' volumes over 5% too large in our tests."], "caution": "Some of these results are doubtful; see the notes after them.", "values": {"magnetic_order": "ferrimagnetic", "kind_of_order_is_decided_in_this_method": true, "net_moment_μB_per_formula_unit": 4.25, "magnetisation_T": 0.42, "site_moments_μB": {"Mn1": -4.07, "Mn2": 4.11, "Pd1": 0.11, "Pt": 0.04}, "spin_polarisation_at_fermi_level_percent": -23, "with_spin_orbit": {"sizes_of_spin_moments_μB": {"Mn": 4.08}, "net_spin_moment_μB_per_formula_unit": 4.26}, "without_it_on_the_same_k_points": {"sizes_of_spin_moments_μB": {"Mn": 4.09}, "net_spin_moment_μB_per_formula_unit": 4.25}, "list_of_orders": [{"order": "the ground state's order (spins opposed in all of the Mn1–Mn2 pairs at 2.88 Å and none of the Mn2–Mn2 pairs at 3.78 Å)", "energy_meV_per_magnetic_atom": -127}, {"order": "spins opposed in half of the Mn1–Mn2 pairs at 2.88 Å and none of the Mn2–Mn2 pairs at 3.78 Å", "energy_meV_per_magnetic_atom": -64}, {"order": "spins opposed in all of the Mn1–Mn2 pairs at 2.88 Å and all of the Mn2–Mn2 pairs at 3.78 Å", "energy_meV_per_magnetic_atom": -52}, {"order": "parallel spins", "energy_meV_per_magnetic_atom": 0}]}, "structure": {"cell": {"a": 7.539, "b": 7.908, "c": 3.972}, "sites": [["Mn", "2a", 0, 0, 0], ["Mn", "4j", 0, 0.2642, 0.5], ["Pd", "2b", 0.5, 0, 0], ["Pd", "4e", 0.25, 0.25, 0], ["Pt", "4h", 0.2346, 0, 0.5]], "relaxed_in": "r²SCAN", "starting_structure": "a calculated one from the Open Quantum Materials Database"}, "ground_state": {"method": "r²SCAN", "program": "dft", "energy_above_hull_meV_per_atom": 6}, "notes_on_the_results": {"notes": ["By their coarse meshes of k-points, the list's energies can be several meV off.", "The polarisation is averaged over about 0.1 eV, and is negative since it favours the minority spin.", "Spins are opposed in all of the Mn1–Mn2 pairs at 2.88 Å and in none of the Mn2–Mn2 pairs at 3.73 Å.", "This is the lowest state found from 19 collinear starts. The list's distances and energies, per Mn, are from rougher runs with fewer k-points, on one structure close to the final one. With the two compared states relaxed and with the full k-points, this state lies 98 meV per Mn below parallel spins. The list leaves out further states, from −34 up."]}}